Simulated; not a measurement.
{"formula": "ZnMnSiO4", "space_group": "Cmcm", "property": "surface energy and band edges", "of": {"face": "(0 0 1)", "termination": "half a plane of Mn, with O at 0.21 Å beneath it as cut"}, "method": {"name": "r²SCAN+U (U = 1.7 eV on Mn) on a slab, with HSE06 for the band edges that are marked so", "program": "dft", "known_error": "Magnets with a gap are untested, and on ten faces of other crystals ionisation energies were on average 0.8 eV too low in r²SCAN and 0.4 eV off in HSE06, and up to 1.7 and 1.1 too low. No slab in those tests had a U."}, "notes": ["The slab was started in the crystal's magnetic order, and no other was tried at the face.", "The moments are sizes, for each element's outermost atoms, however deep those lie. Each is within a sphere whose radius is about 0.4 of its atom's shortest bond, so a change in that bond at the face changes the value by that alone.", "The cut leaves half of one plane on each side, and a face that ends in a whole plane can have very different values.", "The cut breaks 12.0 Mn–O (2.16 to 2.22 Å) and 8.0 Zn–O (1.91 Å) bonds per nm², for the two new faces together.", "With a U, the d or f electrons at a face may have several states, and no other was sought.", "The slab is bare and stoichiometric. A learned potential (PET-OMat) chose its cut and starting positions, from which r²SCAN+U relaxed it, with its middle held. A reconstruction may have been missed.", "The remaining notes are on the crystal's structure and ground state.", "In our tests on oxides of divalent Mn or Ni, the gap in r²SCAN with a U was mostly too narrow, by up to 1.8 eV.", "r²SCAN+U can choose the wrong magnetic order, or give one to a crystal that really has none."], "caution": "Some of these results are doubtful; see the notes after them.", "structure": {"cell": {"a": 5.738, "b": 8.728, "c": 6.126}, "sites": [["Zn", "4c", 0, 0.3364, 0.25], ["Mn", "4a", 0, 0, 0], ["Si", "4c", 0, 0.6446, 0.25], ["O", "8f", 0, 0.2467, 0.5349], ["O", "8g", 0.2237, 0.5247, 0.25]], "relaxed_in": "r²SCAN+U (U = 1.7 eV on Mn)", "starting_structure": "a calculated one from the Alexandria database", "slab": {"atoms": 84, "thickness_A": 18.4, "surface_cell": {"a": 5.22, "b": 9.65, "gamma": 96.4}}}, "values": {"surface_energy_J_per_m2": 1.05, "ionisation_energy_eV": 5.54, "electron_affinity_eV": 3.25, "ionisation_energy_hse06_eV": 6.19, "electron_affinity_hse06_eV": 2.86, "gap_at_face_eV": 2.29, "tensile_surface_stress_averaged_over_directions_N_per_m": 1.1, "outer_atoms_move_out_from_slab_middle_A": {"Mn": -0.19}, "moment_within_spheres_of_topmost_atoms_μB": {"Mn": 3.94}, "their_moment_within_spheres_in_the_crystal_μB": {"Mn": 4.27}}, "ground_state": {"method": "r²SCAN+U", "program": "dft", "energy_above_hull_meV_per_atom": 28, "magnetic_order": "antiferromagnetic"}, "notes_on_the_results": {"notes": ["Relaxing moves O atoms by up to 1.6 Å, so the values are of a face that has rearranged, and may no longer end as it was cut."]}, "run_times": {"this_property": ["The learned potential PET-OMat, first guess at the structure, which DFT may not use (14 atoms): 9 s on 4 vCPUs (AMD EPYC).", "The learned potential PET-OMat, screening and relaxations of candidate slabs, 4 runs: from 2.7 min (at most 96 atoms, 1 face) to 8.7 min (at most 96 atoms, 12 faces) on 16 vCPUs (AMD EPYC), summing to 20 min.", "r²SCAN+U relaxation in a fixed cell, 6 runs (spin-polarised, cell with vacuum): from 17 s (42 atoms, 9 k-points, 5 steps) to 1.7 min (84 atoms, 8 k-points, 7 steps) on 16 vCPUs, summing to 6.3 min.", "r²SCAN+U single point, 11 runs (spin-polarised): from 9 s (28 atoms, 48 k-points) to 2.2 min (140 atoms, 8 k-points, cell with vacuum) on 16 vCPUs, summing to 7.9 min.", "r²SCAN+U single point (14 atoms, 96 k-points, spin-polarised): 48 s on 4 vCPUs (Intel Xeon).", "r²SCAN+U single point with band energies, 3 runs (spin-polarised, cell with vacuum): from 66 s (70 atoms, 16 k-points, bands at 22 k-points) to 6.5 min (140 atoms, 8 k-points, bands at 17 k-points) on 16 vCPUs, summing to 10 min.", "r²SCAN+U single point with band energies (14 atoms, 48 k-points, bands at 1 k-point, spin-polarised): 7 s on 4 vCPUs (AMD EPYC).", "HSE06 single point with band energies (14 atoms, 48 k-points, bands at 2 k-points, spin-polarised): 21 s on 16 vCPUs (AMD EPYC).", "HSE06 single point, 3 runs (spin-polarised, cell with vacuum): from 2.2 min (42 atoms, 6 k-points) to 3.3 min (84 atoms, 4 k-points) on 16 vCPUs (Intel Xeon), summing to 8.7 min.", "Together these used 14 vCPU-hours.", "These runs were for 3 cuts of its faces together."]}}